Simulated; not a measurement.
{"formula": "Pd2AgB", "space_group": "R3m", "property": "relaxed structure and formation energy", "method": {"name": "r²SCAN", "program": "dft", "known_error": "On alloys and other crystals with few anions or none in our tests, it missed measured formation enthalpies by 0.05 eV per atom and volumes by 1.5% on average. Its competing phases and elements may have used any of our builds. Put on one zero, their energies agreed within 0.13 meV per atom in nine of ten, but about one magnetic run in fifty ended in another state."}, "notes": ["A learned potential took the relaxation's first steps, and DFT finished it. No distortion of lower symmetry was looked for, except any that an order of spins or orbitals brings, so the crystal may be unstable against one.", "The hull is built from a list of measured and predicted phases of these elements, in the same method. Most of those were relaxed by a learned potential and then loosely by DFT, which in a few left the potential's cell as it was.", "In our tests the cohesive energies of 22 transition metals missed by 0.4 eV per atom on average, and a compound carries its elements' errors in proportion.", "The states at the Fermi level are averaged over about 0.1 eV.", "A label such as Pd1 counts that element's sites, in the structure's order.", "The formation energy is relative to fcc Pd (ferromagnetic in r²SCAN, unlike the real metal; the moments lower that metal by about 10 meV per Pd atom), fcc Ag and α-rhombohedral B.", "Our list of phases has no other structure of this formula, so none was compared."], "structure": {"cell": {"a": 3.102, "c": 20.273}, "sites": [["Pd", "3a", 0, 0, 0], ["Pd", "3a", 0, 0, 0.2214], ["Ag", "3a", 0, 0, 0.4443], ["B", "3a", 0, 0, 0.6109]], "relaxed_in": "r²SCAN", "before_relaxation": {"source": "a calculated one from the Alexandria database", "space_group": "R3m", "cell": {"a": 3.084, "c": 20.971}, "sites": [["Pd", "3a", 0, 0, 0], ["Pd", "3a", 0, 0, 0.2209], ["Ag", "3a", 0, 0, 0.444], ["B", "3a", 0, 0, 0.6105]]}}, "values": {"formation_energy_eV_per_atom": -0.144, "energy_above_hull_meV_per_atom": 64, "cohesive_energy_eV_per_atom": 4.46, "band_gap_eV": 0.0, "states_at_fermi_level_per_eV_per_atom": 0.22, "unenhanced_sommerfeld_coefficient_mJ_per_K2_per_mol_of_atoms": 0.52, "density_g_per_cm3": 9.77, "volume_Å3_per_atom": 14.08, "magnetic_order": "none", "dimensions_of_bonding": 3, "is_polar": true, "nearest_neighbours_Å": {"Pd–B": 2.12, "Pd–Ag": 2.87}, "neighbours": {"Pd1": "3 B at 2.12 Å, 3 Ag at 2.88 Å and 3 Pd at 2.89 Å", "Pd2": "3 B at 2.12 Å, 3 Ag at 2.87 Å and 3 Pd at 2.89 Å", "Ag": "6 Pd (3 at 2.87 and 3 at 2.88 Å) and 6 Ag at 3.10 Å", "B": "6 Pd at 2.12 Å [BPd₆ octahedron, angles 86 to 94°]"}, "lowest_mixture_of_other_formulas": [{"formula": "Pd2B", "space_group": "Pnnm", "share_of_atoms": 0.75, "formation_energy_eV_per_atom": -0.277, "structure_is_from": "the Materials Project"}, {"formula": "Ag", "share_of_atoms": 0.25}], "energy_above_that_mixture_meV_per_atom": 64}, "notes_on_the_results": {"notes": ["No lower state came from starting with parallel spins."]}, "run_times": {"relaxation_and_ground_state": ["The learned potential PET-MAD, first guess at the structure, which DFT may not use (4 atoms): 12 s on 4 vCPUs (AMD EPYC).", "r²SCAN single point, 4 runs (4 atoms): from 6 s (200 k-points, spin-polarised) to 11 s (722 k-points, spin-polarised, light settings) on 4 vCPUs (AMD EPYC), summing to 32 s.", "r²SCAN relaxation (4 atoms, 722 k-points, 8 steps): 19 s on 4 vCPUs (AMD EPYC).", "r²SCAN relaxation (4 atoms, 4,624 k-points, 6 steps): 18 s on 16 vCPUs (AMD EPYC).", "r²SCAN single point with band energies (4 atoms, 800 k-points, bands at 438 k-points): 13 s on 4 vCPUs (AMD EPYC).", "Together these used 9.9 vCPU-minutes."]}}